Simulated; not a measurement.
{"formula": "Y11In6Si4", "space_group": "I4/mmm", "property": "phonon-limited electrical resistivity", "method": {"name": "An attempt at harmonic phonons and their coupling to the electrons by linear response in PBEsol, without spin–orbit coupling, and then at the Boltzmann equation, whose result our own script scales to the converged plasma energy", "program": "dft", "known_error": "In our tests on 16 compounds, which were without spin–orbit coupling, it gave 0.45 to 1.6 times the measured resistivities, and typically 0.75 times. Those runs had passed the checks that this one failed."}, "notes": ["It's in PBEsol since the DFT code's linear response in r²SCAN, as we've set it up, could have outlasted the time that we give a run."], "caution": "Some of these results are doubtful; see the notes after them.", "structure": {"cell": {"a": 11.475, "c": 16.265}, "sites": [["Y", "4e", 0, 0, 0.3317], ["Y", "8h", 0.1679, 0.1679, 0], ["Y", "16n", 0, 0.2506, 0.1868], ["Y", "16n", 0, 0.3465, 0.3992], ["In", "8h", 0.3717, 0.3717, 0], ["In", "16m", 0.2063, 0.2063, 0.3294], ["Si", "4d", 0, 0.5, 0.25], ["Si", "4e", 0, 0, 0.1227], ["Si", "8i", 0.3468, 0, 0]], "relaxed_in": "r²SCAN", "starting_structure": "a calculated one from the Materials Project"}, "values": {"resistivity_300K_microohm_cm": null}, "ground_state": {"method": "r²SCAN", "program": "dft", "energy_above_hull_meV_per_atom": 0, "magnetic_order": "none"}, "notes_on_the_results": {"notes": ["No value is given. It is a semimetal or a poor metal, with a plasma energy of 1.0 eV in PBEsol, whose few carriers depend too much on the functional and the mesh.", "The run's numbers follow all the same. They may be far off.", "The DFT code relaxed the crystal again in PBEsol, where its volume is 3.7% smaller. Linear response gave its harmonic phonons and their coupling to the electrons, on a mesh that stands for a supercell 11 Å wide. The electrons' smearing of 0.4 eV, with which the phonons were calculated, can hide a weak charge-density wave. For the sums over the Fermi surface, the phonons and their coupling were interpolated onto a much denser mesh.", "By the Boltzmann equation, phonons give a perfect crystal 336 μΩ cm at 300 K, as the inverse of its mean conductivity. It is 381 in the plane of a and b, and 272 along c.", "Carriers, in PBEsol: a plasma energy of 1.04 eV, 0.71 states per eV per atom at the Fermi level, and a root mean square speed of 0.12 × 10⁶ m/s. The plasma energy is a root mean square over directions. It is 0.961 in the plane of a and b, and 1.18 along c. The density of states is averaged over much less than 0.1 eV, and a mean over that range differs from it.", "Scattering: λ = 0.41, and λ_tr = 0.44 with each collision counted by how much it turns the current. Half of λ_tr comes from phonons under 12.7 meV. The lifetime, by Drude's formula, is 13.4 fs.", "In μΩ cm, the resistivity is 1207 λ_tr over the square of the plasma energy in eV, times 0.97 for how fully 300 K excites the phonons, and times 0.71 for the rest: the current favours the states that scatter least, and the bands change within kT of the Fermi level. With only the temperature and the phonons' excitation changed, as in Ziman's formula, it rises by 0.351% per K at 300 K, and falls to 62.7 μΩ cm at 77 K, where that formula errs high. Half of the resistivity at 77 K comes from phonons under 11.6 meV.", "The mean free path, weighted by the current, is 2.29 nm. That is so short that a real crystal's resistivity would begin to saturate, below this value. A square wire 8 nm wide along c, the best of three directions at right angles, would have 328 μΩ cm, if its walls scatter every electron diffusely. Wires in other directions may differ: in our two tests on cubic metals, they gave up to 7% more in NiAl, and about twice as much in ReO₃.", "By Drude's formula, the resistivity is scaled from the plasma energy on the Fermi surface's mesh to the converged one. The mean free path isn't scaled, and its change with the mesh isn't given. With an eighth of the points on the mesh for the Fermi surface, the resistivity comes out within 1%, and the wire's differs by 1%. The density of states on the mesh for the Fermi surface is 15% above the converged one, so λ is probably about as much too high. The figure that is given for the states at the Fermi level is the converged one, and not the mesh's. The phonons' own mesh wasn't refined. The phonons were calculated directly at none of the wavevectors that would double the primitive cell, so an instability there could be missed."]}, "run_times": {"this_property": ["PBEsol single point (42 atoms, 2×2×2 k-mesh): 30 s on 4 vCPUs (Intel Xeon).", "PBEsol single point (42 atoms, 5×5×5 k-mesh): 25 s on 16 vCPUs (Intel Xeon).", "PBEsol relaxation (42 atoms, 75 k-points, 6 steps): 56 s on 16 vCPUs (Intel Xeon).", "PBEsol DFPT electron–phonon coupling with its ground state, Boltzmann resistivity and Eliashberg equations (42 atoms, 3×3×3 k-mesh, 1×1×1 q-mesh, 8×8×8 fine k- and q-mesh): 2.6 h on 60 vCPUs (Intel Xeon).", "Together these used 154 vCPU-hours."]}}